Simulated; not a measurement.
{"formula": "Ag3TaSe4", "space_group": "P-43m", "property": "electronic permittivity and Born charges", "method": {"name": "HSE06 perturbation theory, with the ions held, on the structure from r²SCAN+rVV10", "program": "dft", "known_error": "In our tests of HSE06 on 19 crystals without moments, the electronic permittivity was typically 2% from the measured one, and at worst 35% too low."}, "notes": ["The indices and the reflectance, at normal incidence, hold well below the gap and above the vibrations, and the polarisability is by Clausius and Mossotti's relation.", "Tensors have x along a and y in the plane of a and b, and a Born tensor is that of the atom at its site's listed position, with a row for each direction of the field.", "The structure's stability wasn't tested in HSE06.", "The values leave out spin–orbit coupling.", "The remaining notes are on the crystal's structure and ground state.", "r²SCAN+rVV10 puts Cu's and Ag's filled d levels too high, so such a compound's gap is typically 0.6 to 1.1 eV too narrow, and can close."], "values": {"electronic_permittivity": 4.88, "refractive_index": 2.21, "principal_refractive_indices": [2.208, 2.208, 2.208], "birefringence": 0.0, "reflectance_below_the_gap": 0.142, "electronic_polarisability_Å3_per_formula_unit": 31.3, "electronic_permittivity_tensor": [[4.88, 0, 0], [0, 4.88, 0], [0, 0, 4.88]], "born_charges_e": [{"site": "Ag", "mean": 0.46, "tensor": [[0.53, 0, 0], [0, 0.43, 0], [0, 0, 0.43]]}, {"site": "Ta", "mean": 1.9}, {"site": "Se", "mean": -0.82, "tensor": [[-0.82, -0.44, -0.44], [-0.44, -0.82, -0.44], [-0.44, -0.44, -0.82]]}]}, "structure": {"cell": {"a": 6.152}, "sites": [["Ag", "3c", 0, 0.5, 0.5], ["Ta", "1b", 0.5, 0.5, 0.5], ["Se", "4e", 0.2679, 0.2679, 0.2679]], "relaxed_in": "r²SCAN+rVV10", "starting_structure": "a calculated one, made by putting other elements into a structure from the Materials Project or the Crystallography Open Database and relaxing it with the learned potential PET-OMat"}, "ground_state": {"method": "r²SCAN+rVV10", "program": "dft", "energy_above_hull_meV_per_atom": 11, "magnetic_order": "none"}, "run_times": {"this_property": ["HSE06 single point (8 atoms, 3×3×3 k-mesh): 11 s on 16 vCPUs (AMD EPYC).", "HSE06 DFPT permittivity and Born charges with their ground state (8 atoms, 3×3×3 k-mesh, further k-points of its own for the field's response): 61 s on 16 vCPUs (AMD EPYC).", "Together these used 19 vCPU-minutes."]}}